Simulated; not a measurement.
{"formula": "YPd3Ge2", "space_group": "P6_3/mmc", "property": "Bader charges", "method": {"name": "r²SCAN, with Bader's analysis of the density", "program": "our DFT code", "known_error": "In our tests on over 100 crystals, our DFT code's and VASP's mean charges of an element differed by 0.01 e in the median, and by about 0.3 e at most, in perchlorates, where our DFT code's match a calculation with all the electrons."}, "notes": ["Sites are numbered by element in the order of the structure's list, and are given only where an element's atoms differ by 0.05 e or more.", "A Bader charge is not an oxidation state: in a salt it's usually smaller, and in an alloy it also counts how the atoms share the space.", "Our own script averages the atoms' charges, and gives any maximum of the density on a bond between two like atoms of a non-metal or metalloid to those atoms.", "Electrons between the atoms, as in an electride, count as an atom's unless the density has a maximum there."], "caution": "The crystal's structure or ground state is in some doubt; see the notes after the results.", "values": {"mean_charges_e": {"Y": 1.78, "Pd": -0.51, "Ge": -0.13}, "charges_of_unlike_sites_e": {"Pd1": -0.26, "Pd2": -0.63}, "mean_basin_volumes_Å3": {"Y": 15.5, "Pd": 18.0, "Ge": 17.6}}, "structure": {"cell": {"a": 4.306, "c": 13.038}, "sites": [["Y", "2b", 0, 0, 0.25], ["Pd", "2a", 0, 0, 0], ["Pd", "4f", "1/3", "2/3", 0.0917], ["Ge", "4f", "1/3", "2/3", 0.6119]], "relaxed_in": "r²SCAN", "starting_structure": "a calculated one from the Alexandria database"}, "ground_state": {"method": "r²SCAN", "program": "our DFT code", "energy_above_hull_meV_per_atom": 60, "magnetic_order": "none"}, "notes_on_the_results": {"notes": ["The remaining notes are on the crystal's structure and ground state.", "The crystal lies 60 meV per atom above another structure of this formula, one from Alexandria in space group C2/m."]}, "run_times": {"this_property": ["Our DFT code, r²SCAN single point with Bader charges (12 atoms, 576 k-points): 33 s on 4 vCPUs (Intel Xeon)."]}}